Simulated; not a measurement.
{"material": "amorphous SiO₂/largely crystalline HfO₂ with an oxide layer of 75% In and 25% Ta", "family": "dipole layers between amorphous silica and largely crystalline hafnia", "design": {"dopant": "Ta", "codopant": "In", "share": 75}, "added_cations_1e14_per_cm2": {"In": 5.44, "Ta": 1.81}, "method": "Learned potentials made this structure. NEP89 quenched the two films, and PET-MAD relaxed them, and then, with every mass set to 25 u, melted the middle of the stack at 5000 K, held it at 3200 K for 4.5 ps, cooled it to 1400 K in 9 ps and then to 100 K, and relaxed it. r²SCAN at 500 eV (PAW, Γ point, dipole correction) then relaxed it for up to 12 steps, towards 0.12 eV/Å. Atoms tagged 0 stayed where the potentials put them, and those tagged 2 moved as one body. The undoped stacks' and crystalline oxides' values were calculated beforehand in the DFT code, with the same PAW files. A threshold shift is the vacuum step of a blank, which is the same stack with a layer of HfO₂, less this stack's.", "check_against_measurements": "This method missed its check: for six elements, differences between mean shifts were 0.32 V off, where 0.25 was allowed and predicting no change gives 0.44. That supports a large change's direction, and not its size. The other quantities are unchecked. No measured shift was compared for In.", "limits": "There is no silicon channel, gate metal or fixed charge, and the layer was put at the interface by hand. The potentials have no explicit long-range electrostatics. PET-MAD's energies favour large dipoles more than r²SCAN's do, so it probably exaggerates differences between layers. The slab's free faces can set its gap. The melt's height is fixed by an assumed volume for each oxide, which the added thickness mostly repeats.", "note": "This is one small glass. Its step scatters from glass to glass by 0.6 to 1.2 V, depending on the layer, so only the mean of many is a prediction. A state's shares are as the DFT code divides it among the atoms, and another division would give other shares.", "zero_of_the_shifts": "The blank only adds HfO₂ to HfO₂, which should shift nothing, yet its vacuum step lies 0.26 ± 0.05 V from that of the stack with no layer, for an unknown cause. So the zero of these shifts is unsure by about that much, and those from the blank were mostly more negative than the measured ones. This layer's mean shift is negative from the blank and positive from the stack with no layer, so the calculation doesn't show which way it moves a threshold.", "threshold_shift_of_all_cells_V": {"mean": -0.159, "standard_error": 0.066, "cells": 127, "mean_from_the_stack_with_no_layer": 0.106}, "r2SCAN": {"vacuum_step_hafnia_less_silica_eV": 0.105, "slab_gap_eV": 2.043, "highest_filled_state_shares": {"O": 0.97, "Si": 0.0, "Hf": 0.03, "In": 0.0, "Ta": 0.0}, "lowest_empty_state_shares": {"O": 0.54, "Si": 0.05, "Hf": 0.02, "In": 0.35, "Ta": 0.04}, "threshold_shift_V": -1.25, "largest_force_left_eV_per_angstrom": 0.103, "dopants": {"In": {"effective_coordination_number": 4.85, "oxygen_bond_angstrom": 2.13, "share_of_its_oxygens_on_Si": 0.38, "share_of_its_oxygens_on_Hf": 0.65}, "Ta": {"effective_coordination_number": 5.19, "oxygen_bond_angstrom": 1.947, "share_of_its_oxygens_on_Si": 0.09, "share_of_its_oxygens_on_Hf": 0.73}}, "Si_O_Si_bridges": 42, "oxygens_on_one_Si": 12, "O_O_bonds": 0}, "structure_from_the_learned_potentials": {"cell_angstrom": [10.5, 10.5, 29.0], "elements": "O O O O O O O O O Si O O Si Si O Si Si Si O O O O O O O Si O O O O O Si O O O O O O O O O O Si Si Si O Si O O O Si O O O Si Si O O Si Si Si O Si O Si Si O O Si O Si Si O Hf O O Hf Hf Hf O O Hf Hf O O O O Hf O O O O Hf Hf Hf Hf Hf O O O O Hf Hf O O O Hf O Hf O O O Hf Hf O O Hf O O Hf O Hf O O O Hf Hf O O O O O O Hf O O O O O O O O O O O O In O In O O O O O O O Ta O O In In O In Ta O In", "tags": "0110111011010100010100100010011100100001110011011111110100010000010011112111221212211112112211111122211222221222112122222212122111112212221211111111111111111111111111", "positions_angstrom": [[2.528, 2.356, 7.693], [2.596, 8.4, 10.864], [9.517, 0.861, 10.084], [9.384, 2.866, 5.42], [2.957, 0.839, 11.683], [3.66, 6.768, 12.615], [9.447, 9.073, 13.314], [5.701, 1.542, 8.078], [5.256, 10.395, 12.389], [2.409, 8.768, 9.304], [9.777, 0.232, 5.69], [2.127, 3.178, 12.328], [1.121, 2.605, 8.467], [2.125, 9.335, 15.099], [4.651, 5.591, 5.15], [5.046, 5.304, 8.304], [5.757, 1.38, 6.465], [10.235, 10.02, 9.525], [10.267, 6.33, 7.506], [8.228, 1.79, 12.464], [6.161, 8.542, 7.808], [0.676, 4.146, 8.31], [5.784, 8.395, 10.586], [8.3, 8.687, 6.138], [2.06, 7.514, 8.291], [2.782, 2.344, 6.074], [4.735, 2.372, 13.092], [6.246, 7.569, 5.365], [6.214, 5.723, 7.273], [10.126, 8.881, 10.665], [1.341, 9.989, 9.155], [2.505, 7.879, 12.396], [2.756, 3.814, 5.386], [6.211, 10.37, 5.991], [7.398, 2.278, 10.001], [10.495, 1.789, 7.625], [9.468, 9.701, 8.144], [2.093, 6.323, 5.981], [4.251, 1.66, 5.852], [3.916, 9.178, 8.844], [1.351, 2.248, 10.0], [9.208, 5.291, 9.759], [6.706, 8.83, 6.311], [8.045, 3.649, 6.007], [6.34, 9.352, 11.797], [4.961, 1.83, 10.517], [3.29, 5.213, 5.969], [8.924, 6.979, 11.831], [0.504, 0.973, 12.146], [4.812, 6.626, 9.216], [4.474, 1.264, 11.932], [5.531, 4.019, 9.163], [7.497, 10.217, 11.102], [0.933, 7.409, 12.502], [1.117, 7.121, 7.02], [8.184, 1.196, 10.93], [1.428, 1.684, 5.426], [7.371, 4.934, 5.178], [9.78, 4.975, 8.272], [1.675, 1.84, 11.527], [6.162, 5.963, 5.667], [6.855, 2.518, 6.03], [9.676, 9.382, 6.574], [8.59, 4.231, 7.446], [10.389, 1.69, 5.994], [5.198, 8.217, 9.056], [3.717, 4.89, 7.499], [0.492, 8.458, 6.328], [8.665, 5.481, 11.27], [9.566, 4.509, 12.276], [5.903, 2.455, 9.39], [10.032, 8.137, 12.088], [3.463, 9.096, 23.85], [6.442, 4.378, 18.582], [10.225, 5.398, 20.088], [8.802, 8.718, 16.389], [1.714, 2.696, 23.419], [1.714, 7.945, 23.417], [2.474, 3.296, 14.255], [6.966, 6.655, 23.786], [4.636, 3.348, 19.046], [3.463, 5.281, 22.319], [5.214, 7.944, 23.418], [8.451, 3.531, 14.758], [3.301, 1.99, 15.573], [6.971, 2.384, 18.408], [8.431, 5.188, 18.198], [10.467, 0.031, 22.319], [9.372, 8.287, 19.029], [1.418, 8.018, 15.762], [10.462, 3.846, 23.843], [5.213, 9.411, 22.03], [2.959, 10.236, 18.351], [5.359, 1.442, 19.679], [5.294, 7.823, 17.478], [10.432, 8.227, 17.281], [3.331, 2.986, 17.433], [6.891, 7.729, 18.798], [10.465, 6.657, 23.786], [3.465, 1.406, 23.792], [1.714, 4.16, 22.028], [7.734, 9.601, 18.404], [7.94, 2.396, 16.546], [8.716, 9.415, 22.026], [1.716, 1.433, 21.838], [8.717, 6.686, 21.832], [8.714, 2.694, 23.412], [10.465, 9.098, 23.844], [0.177, 1.029, 16.974], [6.961, 3.844, 23.839], [5.211, 1.432, 21.832], [6.965, 1.405, 23.783], [8.466, 6.576, 19.733], [10.462, 4.618, 18.294], [5.214, 6.683, 21.834], [9.084, 0.522, 18.041], [5.212, 2.694, 23.413], [8.713, 4.163, 22.025], [8.72, 1.435, 21.83], [10.463, 5.28, 22.317], [1.716, 6.682, 21.834], [6.964, 0.028, 22.317], [1.021, 9.794, 17.923], [3.464, 3.847, 23.845], [9.85, 2.958, 17.303], [6.963, 5.28, 22.317], [3.464, 0.029, 22.323], [3.386, 9.75, 16.078], [6.787, 0.042, 19.943], [6.643, 8.227, 12.96], [1.366, 5.049, 14.559], [0.547, 2.741, 14.544], [1.717, 9.409, 22.026], [8.715, 7.947, 23.414], [6.934, 5.324, 20.249], [3.464, 6.655, 23.789], [10.464, 1.405, 23.789], [5.212, 4.161, 22.023], [5.264, 5.759, 17.754], [6.964, 9.096, 23.843], [1.962, 4.419, 17.76], [3.667, 0.33, 20.108], [9.32, 6.148, 14.608], [6.556, 6.997, 15.684], [6.536, 1.633, 15.219], [9.107, 1.031, 15.592], [9.937, 0.788, 13.78], [0.989, 0.007, 15.237], [6.728, 2.952, 13.533], [6.2, 9.644, 17.035], [6.52, 4.042, 16.454], [1.892, 1.689, 17.928], [5.822, 4.938, 13.855], [2.628, 9.028, 13.582], [0.322, 6.283, 17.286], [4.084, 6.939, 15.921], [9.977, 4.508, 14.112], [4.463, 1.092, 17.819], [3.753, 8.452, 18.479], [2.218, 6.06, 16.209], [5.628, 6.406, 12.259], [7.082, 5.2, 11.447], [8.137, 7.886, 14.595], [5.441, 5.447, 15.673], [3.702, 4.398, 15.731], [4.954, 0.56, 15.796]]}, "structure_after_r2SCAN": {"cell_angstrom": [10.5, 10.5, 29.0], "elements": "O O O O O O O O O Si O O Si Si O Si Si Si O O O O O O O Si O O O O O Si O O O O O O O O O O Si Si Si O Si O O O Si O O O Si Si O O Si Si Si O Si O Si Si O O Si O Si Si O Hf O O Hf Hf Hf O O Hf Hf O O O O Hf O O O O Hf Hf Hf Hf Hf O O O O Hf Hf O O O Hf O Hf O O O Hf Hf O O Hf O O Hf O Hf O O O Hf Hf O O O O O O Hf O O O O O O O O O O O O In O In O O O O O O O Ta O O In In O In Ta O In", "tags": "0110111011010100010100100010011100100001110011011111110100010000010011112111221212211112112211111122211222221222112122222212122111112212221211111111111111111111111111", "positions_angstrom": [[2.528, 2.356, 7.693], [2.584, 8.415, 10.832], [9.538, 0.853, 10.09], [9.384, 2.866, 5.42], [3.0, 0.819, 11.545], [3.603, 6.753, 12.553], [9.396, 9.072, 13.237], [5.701, 1.542, 8.078], [5.26, 10.392, 12.387], [2.403, 8.782, 9.282], [9.777, 0.232, 5.69], [2.112, 3.144, 12.257], [1.121, 2.605, 8.467], [1.997, 9.343, 15.02], [4.651, 5.591, 5.15], [5.046, 5.304, 8.304], [5.757, 1.38, 6.465], [10.246, 10.018, 9.517], [10.267, 6.33, 7.506], [8.18, 1.787, 12.395], [6.161, 8.542, 7.808], [0.676, 4.146, 8.31], [5.741, 8.416, 10.548], [8.3, 8.687, 6.138], [2.06, 7.514, 8.291], [2.782, 2.344, 6.074], [4.673, 2.341, 13.093], [6.246, 7.569, 5.365], [6.214, 5.723, 7.273], [10.124, 8.849, 10.612], [1.342, 10.005, 9.123], [2.449, 7.865, 12.35], [2.756, 3.814, 5.386], [6.211, 10.37, 5.991], [7.472, 2.306, 9.888], [10.495, 1.789, 7.625], [9.468, 9.701, 8.144], [2.093, 6.323, 5.981], [4.251, 1.66, 5.852], [3.901, 9.192, 8.795], [1.326, 2.222, 9.98], [9.199, 5.295, 9.737], [6.706, 8.83, 6.311], [8.045, 3.649, 6.007], [6.326, 9.363, 11.744], [5.085, 1.854, 10.554], [3.29, 5.213, 5.969], [8.872, 6.984, 11.768], [0.574, 0.87, 12.118], [4.792, 6.631, 9.2], [4.486, 1.256, 11.91], [5.53, 4.021, 9.151], [7.454, 10.235, 11.005], [0.885, 7.376, 12.433], [1.117, 7.121, 7.02], [8.17, 1.205, 10.864], [1.428, 1.684, 5.426], [7.371, 4.934, 5.178], [9.78, 4.975, 8.272], [1.692, 1.788, 11.484], [6.162, 5.963, 5.667], [6.855, 2.518, 6.03], [9.676, 9.382, 6.574], [8.59, 4.231, 7.446], [10.389, 1.69, 5.994], [5.17, 8.223, 9.031], [3.717, 4.89, 7.499], [0.492, 8.458, 6.328], [8.613, 5.485, 11.227], [9.489, 4.498, 12.226], [5.946, 2.474, 9.369], [9.99, 8.122, 12.04], [3.19, 9.171, 23.707], [6.254, 4.42, 18.473], [10.013, 5.487, 19.97], [8.678, 8.783, 16.268], [1.441, 2.77, 23.277], [1.442, 8.02, 23.275], [2.364, 3.328, 14.186], [6.693, 6.73, 23.644], [4.433, 3.404, 18.928], [3.19, 5.356, 22.177], [4.942, 8.019, 23.276], [8.34, 3.543, 14.704], [3.153, 2.008, 15.474], [6.774, 2.438, 18.359], [8.253, 5.224, 18.084], [10.195, 0.106, 22.176], [9.153, 8.371, 18.91], [1.274, 8.046, 15.696], [10.189, 3.921, 23.701], [4.94, 9.486, 21.888], [2.756, 10.277, 18.242], [5.134, 1.505, 19.583], [5.084, 7.87, 17.349], [10.257, 8.255, 17.205], [3.163, 3.029, 17.337], [6.689, 7.781, 18.654], [10.192, 6.732, 23.643], [3.193, 1.481, 23.65], [1.442, 4.235, 21.885], [7.521, 9.657, 18.301], [7.81, 2.367, 16.53], [8.444, 9.49, 21.884], [1.444, 1.508, 21.695], [8.445, 6.761, 21.689], [8.441, 2.768, 23.27], [10.192, 9.173, 23.701], [0.015, 1.066, 16.839], [6.689, 3.919, 23.696], [4.938, 1.507, 21.689], [6.693, 1.48, 23.64], [8.248, 6.636, 19.613], [10.276, 4.666, 18.209], [4.941, 6.758, 21.692], [8.771, 0.668, 17.815], [4.94, 2.769, 23.27], [8.441, 4.238, 21.882], [8.447, 1.51, 21.688], [10.191, 5.355, 22.175], [1.444, 6.757, 21.692], [6.692, 0.103, 22.174], [0.788, 9.862, 17.836], [3.192, 3.922, 23.703], [9.722, 3.012, 17.17], [6.69, 5.355, 22.175], [3.192, 0.104, 22.181], [3.247, 9.768, 15.993], [6.546, 0.084, 19.804], [6.618, 8.223, 12.883], [1.25, 5.075, 14.491], [0.448, 2.756, 14.451], [1.444, 9.484, 21.883], [8.443, 8.022, 23.272], [6.704, 5.412, 20.103], [3.191, 6.73, 23.647], [10.192, 1.48, 23.647], [4.939, 4.236, 21.881], [5.09, 5.799, 17.622], [6.692, 9.171, 23.7], [1.792, 4.458, 17.646], [3.42, 0.393, 19.982], [9.208, 6.161, 14.521], [6.419, 7.021, 15.567], [6.432, 1.624, 15.177], [8.996, 1.082, 15.439], [9.861, 0.788, 13.664], [0.878, 0.028, 15.134], [6.657, 2.943, 13.516], [6.02, 9.671, 16.904], [6.384, 4.061, 16.362], [1.723, 1.725, 17.785], [5.716, 4.924, 13.762], [2.542, 9.022, 13.521], [0.152, 6.319, 17.205], [3.938, 6.966, 15.778], [9.86, 4.508, 14.067], [4.285, 1.12, 17.717], [3.538, 8.483, 18.35], [2.077, 6.094, 16.146], [5.572, 6.401, 12.194], [7.029, 5.221, 11.359], [8.039, 7.891, 14.516], [5.315, 5.471, 15.572], [3.574, 4.422, 15.644], [4.798, 0.598, 15.696]]}, "run_times": ["melt and quench of 2 cells with the learned potential PET-MAD, 64 runs (166 atoms): 2,047 to 6,101 s each on 4 vCPUs (AMD EPYC, Intel Xeon).", "r²SCAN relaxation, 128 runs (166 atoms): 127 to 1,337 s each on 16 vCPUs (AMD EPYC, Intel Xeon).", "HSE06 single point, 4 runs (166 atoms): 655 to 1,292 s each on 16 vCPUs (AMD EPYC, Intel Xeon)."]}